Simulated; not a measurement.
{"formula": "Mg3Se2S", "space_group": "Cc", "property": "point defect", "of": {"defect": "Tm on Mg's site", "site": ["Mg", "4a", 0, 0.0774, 0]}, "method": {"name": "HSE06 supercell at one k-point, with the atoms held where r²SCAN+rVV10 left them after a search in PBEsol, and corrected for its size, with the 4f electrons of Tm held in the core, as many as Tm³⁺ has", "program": "VASP 6.6.1, with our DFT code for the band gap and the permittivities, and pydefect 0.10.1 for the correction", "known_error": "This sort of defect wasn't checked systematically, but donors' levels deeper than 0.1 eV were 0.3 eV from measured ones on average, and anion vacancies' 0.5 eV; any level at which the 4f shell of Tm gains or loses an electron is missing, and so is any charge that needs one."}, "notes": ["The 4f electrons of Tm are held in the core, so any band edge, level or trapping that they would bring is left out.", "Only the nearest neighbours are listed, so longer bonds may be left out.", "The remaining notes are on the crystal's structure and ground state.", "The gap in r²SCAN+rVV10 is typically 20 to 30% too narrow, by our tests."], "caution": "Some of these results are doubtful; see the notes after them.", "values": {"host_band_gap_eV": 3.85, "stable_charges": [1, 0], "further_charges_may_be_stable": true, "transition_levels": [{"charges": "+1/0", "above_valence_band_eV": null, "below_conduction_band_eV": null}]}, "structure": {"cell": {"a": 7.143, "b": 12.379, "c": 7.138, "beta": 109.4}, "sites": [["Mg", "4a", 0, 0.0774, 0], ["Mg", "4a", 0.0032, 0.2436, 0.5133], ["Mg", "4a", 0.0176, 0.4162, 0.0138], ["Se", "4a", 0.3811, 0.0839, 0.1337], ["Se", "4a", 0.3824, 0.2525, 0.6336], ["S", "4a", 0.3818, 0.4186, 0.1342]], "relaxed_in": "r²SCAN+rVV10", "starting_structure": "a calculated one from the Alexandria database"}, "ground_state": {"method": "r²SCAN+rVV10", "program": "our DFT code", "energy_above_hull_meV_per_atom": 39, "magnetic_order": "none"}, "notes_on_the_results": {"notes": ["Charges from +1 to −1 were calculated, in a supercell of 48 atoms whose images lie 10.9 Å apart. There, at one mean-value k-point, away from Γ, VASP relaxed 13 defect structures with PBEsol, and then, with r²SCAN+rVV10, the best at each charge that the defect held. A relaxation stops, often at its first step in the second functional, once it is predicted to gain under 4 meV more in the first or 8 meV in the second, and that gain is counted. One that runs out of steps may have up to 50 meV left. The size correction (after Kumagai and Oba) uses a static permittivity of 6.5. Of three sites it is on the one that is lowest at a charge of +1, by 0.04 and 0.04 eV in PBEsol. Its other charges were started only there, and on another site its levels may differ.", "VASP then ran HSE06 on four of the defect's structures and on the perfect cell, with the atoms held. Those are the states that were stable in r²SCAN or might become so, and the hybrid hasn't tested any other charge. The valence-band top is the perfect cell's highest level, moved by r²SCAN's step from its k-point to the true top, and the gap of 3.8 eV is HSE06's by our DFT code.", "As the Fermi level rises through the gap, the defect's charge goes from +1 to 0. (+1/0) isn't settled: at a charge of 0, the study in r²SCAN, with self-interaction taken out, traps its electron, and the hybrid binds it less than that study does, and by under 0.6 eV if at all, on a structure from that study. Whatever that state's energy, the charges +1 and −1 cross 3.77 eV above the valence-band top and 0.08 eV below the conduction-band bottom, so the donor level is at least that deep. It isn't known whether the defect can turn negative.", "Counting from the valence-band top, the study from r²SCAN+rVV10's energies, in the same gap, has (+1/0) at 3.28 eV. That study's energy at a charge of 0 isn't plain r²SCAN's, whose self-interaction tends to spread a carrier. The trapped electron's energy is taken from its orbital, as calculated in the same structure without that carrier.", "At a charge of +1, it has 2 S at 2.56 Å and 2 Se at 2.66 Å, where Mg had 2 S at 2.46 Å and 2 Se at 2.57 Å.", "With self-interaction taken out, the study in r²SCAN traps an electron 0.57 eV from the conduction-band bottom, at a charge of 0. Methods can differ by half an eV or more on such a carrier, even on one structure.", "These further numbers aren't settled. A state at a charge of 0 isn't counted, since a carrier is bound less than in r²SCAN with its self-interaction taken out. If it is counted, then by HSE06's own states, at +1, 0 and −1, (+1/0) lies 0.25 eV below the conduction-band bottom.", "No starting structure put a second electron into the first one's distortion, so a state with two may lie lower than any here, which would deepen its level or add one.", "HSE06 often makes so wide a gap too narrow, by a few tenths of an eV or, in the widest, by over 2 eV, so levels may lie further from one edge or both than is given, and one just inside the true gap may be missed."]}, "run_times": {"this_property": ["Our DFT code, r²SCAN single point (12 atoms, 36 k-points): 11 s on 4 vCPUs (Intel Xeon Platinum 8488C).", "Our DFT code, r²SCAN single point (12 atoms, 135 k-points): 3 s on one H100 GPU.", "Our DFT code, r²SCAN single point with band energies, 3 runs (12 atoms): from 11 s (36 k-points, bands at 13 k-points) to 34 s (36 k-points, bands at 78 k-points) on 4 vCPUs, summing to 62 s.", "Our DFT code, HSE06 single point with band energies (12 atoms, 3×3×3 k-mesh, bands at 3 k-points): 65 s on 16 vCPUs (AMD EPYC).", "Our DFT code, r²SCAN DFPT Γ-point phonons, permittivity and Born charges with their ground state (12 atoms, 36 k-points, further k-points of its own for the field's response): 52 s on 16 vCPUs (AMD EPYC).", "pydefect, finite-size charge corrections, 20 runs: 2 to 4 s each on 4 vCPUs, summing to 52 s.", "Its runs, timed or not, include those on the perfect crystal, and the semilocal search for the defect's structures."]}}